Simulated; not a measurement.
{"formula": "Sr2Bi2O5", "space_group": "P2_1/c", "property": "lattice thermal conductivity", "of": {"temperature_K": 600}, "method": {"name": "the phonons' Boltzmann equation with three-phonon, four-phonon and isotope scattering, and wave-like tunnelling between branches, on forces from r²SCAN", "program": "The DFT code, phono3py 4.13 and FourPhonon 1.3, with our own scripts for the force constants", "known_error": "In our tests near 300 K, some in PBEsol, crystals that were too anharmonic for this method or had imaginary modes came out at 0.3 to 4 times the measured value."}, "notes": ["The crystal is taken as perfectly ordered, and any mixing of its elements on one kind of site, as in a solid solution, would usually lower the conductivity, and greatly if their masses differ widely.", "Wavevectors q are in the reciprocal axes of the conventional cell.", "The vibrations are calculated without spin–orbit coupling, which can shift them with such heavy atoms.", "The remaining notes are on the crystal's structure and ground state.", "With spin–orbit coupling a gap in r²SCAN is usually too narrow, so it needn't be nearer the real one than the gap without."], "caution": "Some of these results are doubtful; see the notes after them.", "values": {"conductivity_W_per_m_K": null}, "structure": {"cell": {"a": 7.175, "b": 7.034, "c": 6.306, "beta": 103.94}, "sites": [["Sr", "4e", 0.3773, 0.0754, 0.2117], ["Bi", "4e", 0.1217, 0.6197, 0.2318], ["O", "2a", 0, 0, 0], ["O", "4e", 0.3064, 0.7007, 0.9542], ["O", "4e", 0.3214, 0.097, 0.7995]], "relaxed_in": "r²SCAN", "starting_structure": "a guess, made by putting other elements into another crystal's structure, and relaxing or resizing it with learned potentials"}, "ground_state": {"method": "r²SCAN", "program": "dft", "energy_above_hull_meV_per_atom": 16, "magnetic_order": "none"}, "notes_on_the_results": {"notes": ["The conductivity isn't settled, since at 600 K the calculated widths of its phonons are on average 12.2% of their frequencies, and we trust this perturbation theory only up to 8%. The fitted force constants give no imaginary phonon.", "The solution itself came to 1.07 W/(m K), as a mean over directions. That and the figures below may be far off, and count as no values. In our tests, crystals that were too anharmonic mostly came out at 0.4 to 0.9 times their measured conductivities, but CuI at 4 times. The force constants were fitted to the forces in 78 randomly displaced supercells, with Born charges found by perturbation theory with r²SCAN.", "By direction, the solution came to 1.07 W/(m K) along a, 1.05 along b and 1.23 along c, and its principal values are 0.78, 1.05 and 1.38. The lowest lies 30° from the normal to b and c.", "The heat capacity is 2.32 MJ/(m³ K). In displacements as large as classical thermal motion's, the cubic forces are 26% of the harmonic ones. The strongest bonds set that figure, which says little of a loosely held atom. Over all the modes, most of which carry little heat, the phonons' widths are on average 12.2% of their frequencies. Four-phonon collisions make 24% of the scattering of those that carry the heat.", "Half of the heat is carried by phonons below 36 cm⁻¹, and nine tenths below 284, in a spectrum that reaches 637 and whose widest gap runs from 387 to 423. Half is carried by free paths of over 4.8 nm, in modes that hold 0.74% of the heat capacity. Half is carried by phonons that are faster than 1.9 km/s, and half by those that live longer than 2.5 ps. These medians follow whichever modes still carry the heat, so more scattering can raise them.", "By frequency, in steps of 50 cm⁻¹ from zero, the shares of the heat are 61, 15, 8, 2, 3, 2, 3 and 1%, with 5% above 400. By branch, counted from the lowest at each wavevector, the first 6 carry 17, 24, 21, 3, 2 and 2%, and the other 48 together 30%.", "These are the 8 modes with the largest shares of the heat on this mesh of 441 wavevectors, each with its number of equivalent wavevectors, its frequency, speed and lifetime, and their joint share: branch 3 at q = (0, 1/7, 0), ×2, 28 cm⁻¹, 4.0 km/s, 12 ps, 4.5%; branch 3 at q = (1/7, 0, 0), ×2, 24 cm⁻¹, 3.7 km/s, 8.3 ps, 2.5%; branch 2 at q = (0, 1/7, 0), ×2, 17 cm⁻¹, 2.4 km/s, 18 ps, 2.5%; branch 2 at q = (0, 0, 1/9), ×2, 14 cm⁻¹, 2.2 km/s, 22 ps, 2.1%; branch 1 at q = (0, 0, 1/9), ×2, 12 cm⁻¹, 2.3 km/s, 20 ps, 2.0%; branch 3 at q = (0, 1/7, 1/9), ×4, 36 cm⁻¹, 3.7 km/s, 4.0 ps, 2.0%; branch 3 at q = (1/7, 1/7, 0), ×4, 35 cm⁻¹, 3.6 km/s, 4.0 ps, 1.9%; branch 2 at q = (1/7, 1/7, 0), ×4, 22 cm⁻¹, 2.4 km/s, 9.0 ps, 1.9%. The modes nearest Γ also stand for the longer waves that the mesh misses, so their shares, and those of the lowest frequencies, depend on the mesh. The four-phonon rates are sampled at random, so the lifetime and share of a mode that is scattered mostly that way can be far off.", "It would be 16% higher without four-phonon scattering, the same with one isotope of each element, and the same by relaxation times. Tunnelling between modes gives 52% of it, or 0.56 W/(m K), which is left out of the shares of the heat above. Our own correction for the longest sound waves, which phono3py's mesh samples poorly, gives 7% of the conductivity. In grains of 100 nm, whose walls scatter every phonon, it is 1.01 W/(m K), or 94% as much. That includes 0.56 W/(m K) of tunnelling, which was calculated again with the walls' scattering added to the modes' widths. Of the heat in those grains, tunnelling aside, half is carried below 42 cm⁻¹ and nine tenths below 305, and the lowest three branches carry 58%. With tunnelling, the conductivity within such a grain is 1.02 W/(m K) along a, 0.97 along b and 1.17 along c. Tunnelling isn't calculated again for the mean values without four-phonon scattering and with one isotope of each element, but is held at 0.56 W/(m K).", "By the fitted force constants, the lowest optical mode at Γ is 53 cm⁻¹, moving the atoms mostly along a, with 61% of its kinetic energy on Bi and 31% on Sr; and the lowest mode of the waves that double the cell, at q = (0, 0, 1/2), is 33 cm⁻¹, with 57% of its kinetic energy on Bi and 33% on Sr. Under 40 cm⁻¹ the fit can be off by tens of cm⁻¹, and can hide a weak instability. A mode can be low because its atoms are heavy, so these shares needn't show which atom is held most loosely.", "At 600 K its phonons are strongly damped. Heat then also shifts their frequencies, which is left out, and can change the value by a third or more.", "A separate calculation of its harmonic spectrum, by frozen waves, found no imaginary mode at its own wavevectors.", "The remaining notes are on the crystal's structure and ground state.", "The crystal lies 16 meV per atom above another structure of this formula, one from the Materials Project in space group Pnma.", "Without spin–orbit coupling, a wide gap in r²SCAN of an oxide of Bi is typically within about 10% of the measured edge of absorption."]}, "run_times": {"this_property": ["Drawing of randomly displaced supercells: 2 s on 4 vCPUs (Intel Xeon).", "r²SCAN single point, 70 runs: from 8 s (90 atoms, 2 k-points) to 30 s (90 atoms, 2×2×2 k-mesh) on 16 vCPUs (AMD EPYC), summing to 17 min.", "r²SCAN single point, 12 runs (54 atoms, 4 k-points): 27 to 30 s each on 4 vCPUs (AMD EPYC), summing to 5.7 min.", "r²SCAN DFPT permittivity and Born charges with their ground state (18 atoms, 60 k-points, further k-points of its own for the field's response): 30 s on 16 vCPUs (AMD EPYC).", "phono3py and FourPhonon, phonon Boltzmann transport with three-phonon scattering and randomly sampled four-phonon processes, after a fit of force constants to given forces (18 atoms, 441 three-phonon q-points): 7.0 min on 16 vCPUs (AMD EPYC).", "Together these used 6.9 vCPU-hours."]}}